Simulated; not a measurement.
{"material": "amorphous Y₂O₃ on InGaP₂", "family": "amorphous insulators on silicon, germanium and other cubic channels", "design": {"channel": "InGaP2", "host": "Y", "guest": null, "share": 0.3, "nitrogen": 0}, "what": "band alignment of amorphous Y₂O₃ and InGaP₂(001), as the mean of 10 stacks", "method": "A stack is periodic, with two abrupt interfaces on InGaP₂(001), and has no native oxide, interlayer, hydrogen or fixed charge. Both of the channel's faces end in Ga and In. The insulator has just enough extra anions to take the electrons of the faces' cut bonds. The channel is an unstrained, ordered cell of eight atoms, and not a random alloy. The insulator was melted and quenched between the faces by the learned potential PET-MAD, with every mass set to 25 u, under restraints that keep the channel whole, its back bonds free of anions, the anions apart and the film unpolarised. Then r²SCAN relaxed it for up to about eight steps at one k-point, with the channel's inner planes held, and lined up the two sides by the potentials at their atoms. The insulator's edges are medians over 6 cells of the glass alone, which PET-MAD quenched and r²SCAN relaxed. They are from PBE0 with 1/ε∞ of exact exchange, in one snapshot of PET-MAD's zero-point and 300 K vibrations. The channel's edges are HSE06's at r²SCAN's lattice, with the valence edge raised as spin–orbit coupling raises r²SCAN's. The code is our DFT code, but for the channel's lattice and spin–orbit shift and the glass's ε∞, which are VASP's. The optical permittivity is from r²SCAN in VASP.", "check_against_measurements": {"summary": "This method failed its check, against internal photoemission from one group on 12 channels and photoemission from seven groups on silicon. Between channels, a change in the insulator's conduction edge over the channel's valence edge was 0.68 eV off (root mean square), where 0.5 was allowed and predicting no change gives 0.70. A change of insulator was 0.69 eV off for electrons, against 0.64, and 0.87 for holes, against 0.92. Without silica, both were about twice as far off as predicting no change. Against internal photoemission, the conduction edges of insulators other than silica lay 0.5 eV too low on silicon, on average, and 0.5 eV too high on germanium. Barriers for holes were 0.7 eV too high on average, and Al₂O₃'s and HfO₂'s on silicon 0.9 to 2.3 eV too high. Nine of the alloy channels weren't compared, SiGe among them. The channel's gap, which the barrier for electrons subtracts, is unchecked, as are the density, the permittivity and the bonds.", "properties": {}}, "caveats": ["The potential feels no long-range field, and it sets where the ions near the interface end up, and so the interface's dipole. Melting eight pairs again in r²SCAN moved their mean barriers by up to 0.7 eV, and the standard errors leave that out.", "A stack has a gap if r²SCAN gives it over 0.3 eV at its one k-point. The others are averaged in, and the mean is unsound if they are the majority.", "By our own rule, a cell is partly crystallised if its cations' strongest Bragg peak is over half a perfect crystal's. Glassy ones have 0.15 to 0.4 of it, and some lie between.", "The hybrid's gaps of these glasses can miss those of real films by about 2 eV either way. Silica's is 9.9 eV against a measured 8.9 (Afanas'ev and Stesmans, 2000)."], "percent_of_stacks_with_a_gap": 100.0, "channel_gap_ev": 1.741, "values": {"electron_barrier_ev": 1.653, "hole_barrier_ev": 2.069, "insulator_gap_ev": 5.464, "density_g_cm3": 4.997, "optical_permittivity": 3.81}, "standard_errors_of_sampling": {"electron_barrier_ev": 0.092, "hole_barrier_ev": 0.076, "insulator_gap_ev": 0.091, "density_g_cm3": 0.03, "optical_permittivity": 0.018}, "standard_deviation_between_stacks_ev": 0.215, "with_the_glass_edges_from": {"r2scan": {"electron_barrier_ev": 0.99, "hole_barrier_ev": 1.029}, "hse06": {"electron_barrier_ev": 1.26, "hole_barrier_ev": 1.753}, "dielectric_dependent_pbe0_at_rest": {"electron_barrier_ev": 1.638, "hole_barrier_ev": 2.229}}, "partly_crystallised_but_counted_with_the_rest": {"stacks": "0 of 10", "cells_of_the_glass": "3 of 6"}, "definitions": "The barrier for holes is the channel's valence edge less the insulator's, and that for electrons is the insulator's conduction edge less the channel's. By our own rule, the glass's valence edge passes over one filled level for every 20 anions, which in oxides usually puts it 0.2 to 0.7 eV under the highest, and with nitrogen can put it further. Its conduction edge passes over up to as many empty levels that are spread over fewer than ten atoms.", "run_times": ["r²SCAN and HSE06 on the channel's crystal in our DFT code (8 atoms): 85 s on 16 vCPUs (Intel Xeon).", "melt, quench and vibrations of the glass with PET-MAD, 6 runs (100 atoms): 794 to 1,457 s each on 4 vCPUs (AMD EPYC, Intel Xeon).", "r²SCAN relaxation of the glass in our DFT code, 6 runs (100 atoms): 71 to 793 s each on 16 vCPUs (AMD EPYC, Intel Xeon).", "levels of the glass in our DFT code, once with HSE06 and twice with dielectric-dependent PBE0, 6 runs (100 atoms): 268 to 374 s each on 16 vCPUs (AMD EPYC, Intel Xeon).", "melt and quench of the insulator on the channel with PET-MAD, 10 runs (225 atoms): 661 to 2,100 s each on 16 vCPUs (AMD EPYC, Intel Xeon).", "r²SCAN relaxation of the stack in our DFT code, 10 runs (225 atoms): 204 to 579 s each on 16 vCPUs (AMD EPYC, Intel Xeon)."]}